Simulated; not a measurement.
{"formula": "LuVO4", "space_group": "I4_1/amd", "property": "vacancy", "of": {"defect": "O vacancy", "charge": 0}, "method": {"name": "r²SCAN supercell, relaxed in a fixed cell", "program": "dft", "known_error": "In 25 pure metals the vacancy's energy was 0.3 eV from the measured one on average and up to 1.1 eV off, and O's in twelve oxides 0.8 eV and up to 1.9; no alloy or metallic compound was checked, and of magnetic compounds only two oxides, whose O vacancies were 0.3 and 0.9 eV too high."}, "notes": ["It is in a supercell of 96 atoms that repeats every 11.7 Å.", "In the compound the chemical potential of O is at most its element's, and wherever it is lower, the vacancy costs less by as much.", "Only the neutral defect was calculated, though in a crystal with a gap a charged one may cost less.", "The remaining notes are on the crystal's structure and ground state.", "In our tests on thirteen oxides of pentavalent V, the gap in r²SCAN was from 13% narrower than the measured one to 30% wider, and more often wider."], "structure": {"origin_choice": 2, "cell": {"a": 7.017, "c": 6.214}, "sites": [["Lu", "4a", 0, 0.75, 0.125], ["V", "4b", 0, 0.25, 0.375], ["O", "16h", 0, 0.0632, 0.1995]], "relaxed_in": "r²SCAN", "starting_structure": "a measured one from the Crystallography Open Database"}, "values": {"formation_energy_with_its_atom_put_in_its_element_eV": 5.67, "the_same_with_no_atom_moved_eV": 5.94, "element_as": "O₂ molecules", "change_of_net_moment_muB": 0.0}, "ground_state": {"method": "r²SCAN", "program": "dft", "energy_above_hull_meV_per_atom": 0, "magnetic_order": "none"}, "notes_on_the_results": {"notes": ["Relaxing moves the nearest atom, V, by 0.11 Å outwards.", "The crystal's gap in r²SCAN is 3.32 eV, and the vacancy leaves 2.0 electrons in it, about 2.9 eV above the valence band.", "A learned potential (PET-OMat) gave DFT its first guess, and found no other low minimum by pushing the atoms around this vacancy."]}, "run_times": {"this_property": ["The learned potential PET-OMat, relaxations of a supercell with a vacancy (95 atoms, 1 defect position): 85 s on 16 vCPUs (AMD EPYC).", "r²SCAN relaxation in a fixed cell, 2 runs (4 k-points): 1.9 min (96 atoms, 4 steps) and 7.0 min (95 atoms, 6 steps) on 16 vCPUs.", "r²SCAN single point, 4 runs (95 atoms): from 49 s (4 k-points) to 4.5 min (4 k-points, spin-polarised) on 16 vCPUs, summing to 13 min.", "r²SCAN single point, 2 runs (12 atoms): 6 s (32 k-points) and 12 s (6×6×6 k-mesh) on 4 vCPUs (AMD EPYC).", "Together these used 6.3 vCPU-hours.", "Its runs, timed or not, include those on the perfect crystal, but not any shared ones behind its element's energy."]}}